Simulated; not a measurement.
{"formula": "BaYbSi4N7", "space_group": "P6_3mc", "property": "infrared spectrum", "method": {"name": "r²SCAN, from the harmonic vibrations at Γ and the Born charges, with those charges from Berry phases, and with the electronic permittivity in HSE06", "program": "dft", "known_error": "In our tests of r²SCAN on 200 measured infrared and Raman lines of 41 crystals, half of the frequencies were within 1.6% and nine in ten within 7%, soft ones worst, but no intensity was compared with a measurement; none of those tests was on a magnet."}, "notes": ["In our tests HSE06's electronic permittivity was 5% below the measured one in MnO, and 7 to 25% below PBEsol+U's in four oxides.", "By symmetry, the optical modes are 13E2, seen in Raman spectra alone; 9A1 + 12E1, seen in both Raman and infrared spectra; and 3A2 + 10B1 + 3B2, seen in neither.", "Only a few kinds of bond are examined in naming a mode's motion, so it may also stretch others.", "The magnetic order has less symmetry than the atoms, and the modes are averaged over its domains, so any splitting that it causes is left out.", "The lines are at their harmonic, transverse frequencies. Stability away from Γ wasn't calculated. Intensities are areas, averaged over directions and for a mole of the formula as it's written. A relative one has the largest as 100, and is null where symmetry forbids the line. Brackets give the direction of the field that is absorbed. Only the main shares of the kinetic energy are given.", "The values leave out spin–orbit coupling.", "The remaining notes are on the crystal's structure and ground state.", "r²SCAN binds trivalent Yb too weakly, by about 0.6 eV for each Yb atom beyond its usual error, and divalent YbCl₂ by 0.4, in our tests against measurement. It also puts Yb's filled 4f levels too high, which narrows the gap of a compound of divalent Yb or closes it.", "Beside the open 4f shell of trivalent Ce, Eu or Yb, the gap in r²SCAN usually opens at the 4f levels, and was 4 to 8 times too narrow in our tests on five oxides.", "r²SCAN can choose the wrong magnetic order, or give one to a crystal that really has none."], "structure": {"cell": {"a": 6.024, "c": 9.819}, "sites": [["Ba", "2b", "1/3", "2/3", 0], ["Yb", "2b", "1/3", "2/3", 0.3736], ["Si", "2a", 0, 0, 0.4508], ["Si", "6c", 0.1741, 0.8259, 0.6837], ["N", "2a", 0, 0, 0.2596], ["N", "6c", 0.1536, 0.8464, 0.5104], ["N", "6c", 0.4885, 0.5115, 0.7372]], "relaxed_in": "r²SCAN", "starting_structure": "a calculated one from the Materials Project"}, "values": {"infrared_active_lines": 21, "strongest_line_cm-1": 787, "its_intensity_km_per_mol": 3998, "total_intensity_km_per_mol": 16461, "highest_polar_longitudinal_frequency_cm-1": 1057, "lines": [{"frequency_cm-1": 99, "symmetry": "E2", "relative_intensity": null, "raman_active": true, "kinetic_energy": "Ba 58%, Yb 39%"}, {"frequency_cm-1": 116, "symmetry": "B1", "relative_intensity": null, "raman_active": false, "kinetic_energy": "Ba 74%, Yb 26%"}, {"frequency_cm-1": 124, "symmetry": "E2", "relative_intensity": null, "raman_active": true, "kinetic_energy": "Yb 51%, Ba 36%"}, {"frequency_cm-1": 130, "symmetry": "E1 (⊥ c)", "relative_intensity": 0, "raman_active": true, "kinetic_energy": "Ba 68%, Yb 28%"}, {"frequency_cm-1": 137, "symmetry": "A1 (∥ c)", "relative_intensity": 0, "raman_active": true, "kinetic_energy": "Ba 71%, Yb 23%"}, {"frequency_cm-1": 158, "symmetry": "B1", "relative_intensity": null, "raman_active": false, "kinetic_energy": "Yb 72%, Ba 26%"}, {"frequency_cm-1": 162, "symmetry": "B2", "relative_intensity": null, "raman_active": false, "kinetic_energy": "N 77%, Si 23%"}, {"frequency_cm-1": 176, "symmetry": "E1 (⊥ c)", "relative_intensity": 11, "raman_active": true, "kinetic_energy": "Yb 36%, Si 33%, N 26%"}, {"frequency_cm-1": 187, "symmetry": "A2", "relative_intensity": null, "raman_active": false, "kinetic_energy": "N 76%, Si 24%"}, {"frequency_cm-1": 189, "symmetry": "E2", "relative_intensity": null, "raman_active": true, "kinetic_energy": "Si 53%, N 38%"}, {"frequency_cm-1": 194, "symmetry": "A1 (∥ c)", "relative_intensity": 7, "raman_active": true, "kinetic_energy": "Yb 43%, Si 30%, N 25%"}, {"frequency_cm-1": 262, "symmetry": "E1 (⊥ c)", "relative_intensity": 0, "raman_active": true, "kinetic_energy": "N 85%"}, {"frequency_cm-1": 281, "symmetry": "E2", "relative_intensity": null, "raman_active": true, "kinetic_energy": "N 81%, Si 16%"}, {"frequency_cm-1": 290, "symmetry": "E2", "relative_intensity": null, "raman_active": true, "kinetic_energy": "Si 68%, N 31%"}, {"frequency_cm-1": 300, "symmetry": "B1", "relative_intensity": null, "raman_active": false, "kinetic_energy": "Si 56%, N 44%"}, {"frequency_cm-1": 334, "symmetry": "E1 (⊥ c)", "relative_intensity": 13, "raman_active": true, "kinetic_energy": "Si 79%, N 21%"}, {"frequency_cm-1": 355, "symmetry": "A2", "relative_intensity": null, "raman_active": false, "kinetic_energy": "N 51%, Si 49%"}, {"frequency_cm-1": 357, "symmetry": "B2", "relative_intensity": null, "raman_active": false, "kinetic_energy": "N 51%, Si 49%"}, {"frequency_cm-1": 399, "symmetry": "E2", "relative_intensity": null, "raman_active": true, "kinetic_energy": "N 52%, Si 47%"}, {"frequency_cm-1": 404, "symmetry": "E1 (⊥ c)", "relative_intensity": 36, "raman_active": true, "kinetic_energy": "N 63%, Si 36%"}, {"frequency_cm-1": 417, "symmetry": "B1", "relative_intensity": null, "raman_active": false, "kinetic_energy": "Si 81%, N 18%"}, {"frequency_cm-1": 440, "symmetry": "E1 (⊥ c)", "relative_intensity": 0, "raman_active": true, "kinetic_energy": "N 58%, Si 42%"}, {"frequency_cm-1": 443, "symmetry": "E2", "relative_intensity": null, "raman_active": true, "kinetic_energy": "N 63%, Si 36%"}, {"frequency_cm-1": 445, "symmetry": "A1 (∥ c)", "relative_intensity": 24, "raman_active": true, "kinetic_energy": "N 66%, Si 34%"}, {"frequency_cm-1": 499, "symmetry": "E1 (⊥ c)", "relative_intensity": 3, "raman_active": true, "kinetic_energy": "N 70%, Si 30%"}, {"frequency_cm-1": 521, "symmetry": "E2", "relative_intensity": null, "raman_active": true, "kinetic_energy": "N 74%, Si 26%"}, {"frequency_cm-1": 525, "symmetry": "B1", "relative_intensity": null, "raman_active": false, "kinetic_energy": "N 84%, Si 16%"}, {"frequency_cm-1": 535, "symmetry": "E2", "relative_intensity": null, "raman_active": true, "kinetic_energy": "N 87%", "motion": "stretches Si–N"}, {"frequency_cm-1": 561, "symmetry": "A1 (∥ c)", "relative_intensity": 3, "raman_active": true, "kinetic_energy": "Si 70%, N 29%"}, {"frequency_cm-1": 571, "symmetry": "E1 (⊥ c)", "relative_intensity": 26, "raman_active": true, "kinetic_energy": "N 81%, Si 18%", "motion": "stretches Si–N"}, {"frequency_cm-1": 592, "symmetry": "A1 (∥ c)", "relative_intensity": 3, "raman_active": true, "kinetic_energy": "Si 75%, N 24%", "motion": "stretches Si–N"}, {"frequency_cm-1": 626, "symmetry": "B1", "relative_intensity": null, "raman_active": false, "kinetic_energy": "Si 71%, N 29%", "motion": "stretches Si–N"}, {"frequency_cm-1": 669, "symmetry": "A1 (∥ c)", "relative_intensity": 26, "raman_active": true, "kinetic_energy": "N 79%, Si 20%", "motion": "stretches Si–N"}, {"frequency_cm-1": 696, "symmetry": "B1", "relative_intensity": null, "raman_active": false, "kinetic_energy": "N 82%, Si 18%", "motion": "stretches Si–N"}, {"frequency_cm-1": 724, "symmetry": "E1 (⊥ c)", "relative_intensity": 2, "raman_active": true, "kinetic_energy": "N 70%, Si 30%", "motion": "stretches Si–N"}, {"frequency_cm-1": 746, "symmetry": "E2", "relative_intensity": null, "raman_active": true, "kinetic_energy": "N 61%, Si 39%", "motion": "stretches Si–N"}, {"frequency_cm-1": 780, "symmetry": "A1 (∥ c)", "relative_intensity": 39, "raman_active": true, "kinetic_energy": "N 73%, Si 27%", "motion": "stretches Si–N"}, {"frequency_cm-1": 787, "symmetry": "E1 (⊥ c)", "relative_intensity": 100, "raman_active": true, "kinetic_energy": "Si 52%, N 48%", "motion": "stretches Si–N"}, {"frequency_cm-1": 787, "symmetry": "E2", "relative_intensity": null, "raman_active": true, "kinetic_energy": "Si 52%, N 48%", "motion": "stretches Si–N"}, {"frequency_cm-1": 788, "symmetry": "B1", "relative_intensity": null, "raman_active": false, "kinetic_energy": "N 86%"}, {"frequency_cm-1": 791, "symmetry": "A1 (∥ c)", "relative_intensity": 0, "raman_active": true, "kinetic_energy": "N 95%", "motion": "stretches Si–N"}, {"frequency_cm-1": 847, "symmetry": "B2", "relative_intensity": null, "raman_active": false, "kinetic_energy": "N 73%, Si 27%", "motion": "stretches Si–N"}, {"frequency_cm-1": 848, "symmetry": "A2", "relative_intensity": null, "raman_active": false, "kinetic_energy": "N 73%, Si 27%", "motion": "stretches Si–N"}, {"frequency_cm-1": 869, "symmetry": "B1", "relative_intensity": null, "raman_active": false, "kinetic_energy": "N 79%, Si 21%", "motion": "stretches Si–N"}, {"frequency_cm-1": 883, "symmetry": "E2", "relative_intensity": null, "raman_active": true, "kinetic_energy": "N 78%, Si 22%", "motion": "stretches Si–N"}, {"frequency_cm-1": 896, "symmetry": "E1 (⊥ c)", "relative_intensity": 65, "raman_active": true, "kinetic_energy": "N 79%, Si 21%", "motion": "stretches Si–N"}, {"frequency_cm-1": 942, "symmetry": "E2", "relative_intensity": null, "raman_active": true, "kinetic_energy": "N 79%, Si 21%", "motion": "stretches Si–N"}, {"frequency_cm-1": 942, "symmetry": "E1 (⊥ c)", "relative_intensity": 16, "raman_active": true, "kinetic_energy": "N 77%, Si 23%", "motion": "stretches Si–N"}, {"frequency_cm-1": 976, "symmetry": "A1 (∥ c)", "relative_intensity": 34, "raman_active": true, "kinetic_energy": "N 86%", "motion": "stretches Si–N"}, {"frequency_cm-1": 1037, "symmetry": "B1", "relative_intensity": null, "raman_active": false, "kinetic_energy": "N 76%, Si 24%", "motion": "stretches Si–N"}]}, "ground_state": {"method": "r²SCAN", "program": "dft", "energy_above_hull_meV_per_atom": 0, "magnetic_order": "ferromagnetic", "kind_of_order_is_decided_in_this_method": false}, "notes_on_the_results": {"notes": ["The Born charges, as means over directions and each element's atoms, are 2.69 for Ba, 3.84 for Yb, 3.25 for Si and −2.79 for N. A line's dipole needn't follow from the mean Born charges, since their principal values run from −3.24 to −2.22 for N.", "The open shell's electrons have several states, with different dipoles. 14 of the 46 moved cells for the Born charges took their starting electrons from the resting crystal, and each one's energy shows that it kept that state."]}, "run_times": {"this_property": ["r²SCAN finite-difference Γ-point phonons with their ground state (26 atoms, 120 k-points, spin-polarised): 78 min on 16 vCPUs (Intel Xeon).", "r²SCAN single point with Berry-phase polarisation, 47 runs (26 atoms, 144 k-points, spin-polarised): 2.5 to 29 min each on 16 vCPUs, summing to 11 h.", "r²SCAN series of single points with Berry-phase polarisation, all started from the first one's electrons, 3 runs (26 atoms, 144 k-points, spin-polarised): from 13 min (3 cells) to 38 min (7 cells) on 16 vCPUs (Intel Xeon), summing to 89 min.", "HSE06 single point (26 atoms, 32 k-points, spin-polarised): 22 min on 16 vCPUs (Intel Xeon).", "HSE06 DFPT permittivity and Born charges with their ground state (26 atoms, 32 k-points, spin-polarised): 46 min on 32 vCPUs (Intel Xeon).", "Together these used 245 vCPU-hours."]}}